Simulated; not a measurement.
{"formula": "BaMgInGa2", "space_group": "I-4m2", "property": "Bader charges", "method": {"name": "r²SCAN, with Bader's analysis of the density", "program": "our DFT code", "known_error": "In our tests on over 100 crystals, our DFT code's and VASP's mean charges of an element differed by 0.01 e in the median, and by about 0.3 e at most, in perchlorates, where our DFT code's match a calculation with all the electrons."}, "notes": ["A Bader charge is not an oxidation state: in a salt it's usually smaller, and in an alloy it also counts how the atoms share the space.", "Our own script averages the atoms' charges, and gives any maximum of the density on a bond between two like atoms of a non-metal or metalloid to those atoms.", "Electrons between the atoms, as in an electride, count as an atom's unless the density has a maximum there."], "values": {"mean_charges_e": {"Ba": 1.19, "Mg": 1.4, "In": -0.39, "Ga": -1.1}, "mean_basin_volumes_Å3": {"Ba": 27.9, "Mg": 8.7, "In": 29.6, "Ga": 30.4}}, "structure": {"cell": {"a": 4.647, "c": 11.758}, "sites": [["Ba", "2a", 0, 0, 0], ["Mg", "2c", 0, 0.5, 0.25], ["In", "2d", 0, 0.5, 0.75], ["Ga", "4e", 0, 0, 0.3897]], "relaxed_in": "r²SCAN", "starting_structure": "a calculated one from the Alexandria database"}, "ground_state": {"method": "r²SCAN", "program": "our DFT code", "energy_above_hull_meV_per_atom": 0, "magnetic_order": "none"}, "run_times": {"this_property": ["Our DFT code, r²SCAN single point with Bader charges (5 atoms, 864 k-points): 25 s on 4 vCPUs (AMD EPYC)."]}}